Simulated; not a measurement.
{"formula": "Bi2AsS2", "space_group": "C2/m", "property": "point defect", "of": {"defect": "S vacancy", "site": ["S", "4i", 0.3317, 0, 0.4211]}, "method": {"name": "HSE06 supercell at one k-point, with the atoms held where r²SCAN+rVV10 left them after a search in PBEsol, and corrected for its size", "program": "VASP 6.6.1, with our DFT code for the band gap and the permittivities, our DFT code for the step to the valence-band top, and pydefect 0.10.1 for the correction", "known_error": "Seven anion vacancies' levels were 0.5 eV from measured ones on average. Any check of this hybrid's levels against measurement, here or in the notes, used r²SCAN's step from the supercell's highest filled level to the valence-band top. None was repeated with the hybrid's own step, which is used here. That step is calculated in our DFT code, and is taken to be the same in VASP."}, "notes": ["Charges from +2 to −2 were calculated, in a supercell of 50 atoms whose images lie 10.8 Å apart. There, at one mean-value k-point, away from Γ, VASP relaxed 15 defect structures with PBEsol, and then, with r²SCAN+rVV10, the best at each charge that the defect held. A relaxation stops, often at its first step in the second functional, once it is predicted to gain under 4 meV more in the first or 8 meV in the second, and that gain is counted. One that runs out of steps may have up to 50 meV left. The size correction (after Kumagai and Oba) uses a static permittivity of 17 to 65 by axis, from our DFT code's perturbation theory with r²SCAN. That functional gives this crystal a direct gap of only 0.53 eV, so the permittivity is a rough one, from a coarse k-mesh that avoids the points of high symmetry. Of two sites it is on the one that is lowest at a charge of 0, by 0.18 eV in PBEsol. Its other charges were started only there, and on another site its levels may differ.", "The remaining notes are on the crystal's structure and ground state.", "Without spin–orbit coupling, the gap in r²SCAN+rVV10 of a compound of Pb, Bi or Po can be far wider than the real one, as it is in PbTe and Bi₂Te₃.", "With spin–orbit coupling a gap in r²SCAN+rVV10 is usually too narrow, so it needn't be nearer the real one than the gap without."], "caution": "Some of these results are doubtful; see the notes after them.", "structure": {"cell": {"a": 10.841, "b": 4.057, "c": 12.699, "beta": 112.94}, "sites": [["Bi", "4i", 0.087, 0, 0.3975], ["Bi", "4i", 0.2736, 0, 0.8331], ["As", "4i", 0.1152, 0, 0.0088], ["S", "4i", 0.3317, 0, 0.4211], ["S", "4i", 0.4737, 0, 0.7634]], "relaxed_in": "r²SCAN+rVV10", "starting_structure": "a calculated one, made by putting other elements into a structure from the Materials Project or the Crystallography Open Database and relaxing it with the learned potential PET-OMat"}, "values": {"host_band_gap_eV": 0.68, "stable_charges": [2, 0], "further_charges_may_be_stable": true, "transition_levels": [{"charges": "+2/0", "above_valence_band_eV": 0.02, "below_conduction_band_eV": 0.65}]}, "ground_state": {"method": "r²SCAN+rVV10", "program": "our DFT code", "energy_above_hull_meV_per_atom": 15, "magnetic_order": "none"}, "notes_on_the_results": {"notes": ["VASP then ran HSE06 on three of the defect's structures and on the perfect cell, with the atoms held. Those are the states that were stable in r²SCAN or might become so, and the hybrid hasn't tested any other charge. The valence-band top is the perfect cell's highest level, moved by HSE06's own step from its k-point to the true top, and the gap of 0.7 eV is HSE06's by our DFT code. Spin–orbit coupling is left out, and may narrow that gap by up to about 1 eV. The step from the perfect cell's highest filled level to the valence-band top is 0.43 eV, by two HSE06 runs in our DFT code on r²SCAN+rVV10's structures: the perfect supercell at its one k-point, and the crystal's own cell on a k-mesh. Having only one k-point shifts that level, usually downwards through the exact exchange, and counting the step from it cancels that error.", "As the Fermi level rises through the gap, the defect's charge goes from +2 to 0. (+2/0) lies 0.02 eV above the valence-band top and 0.65 eV below the conduction-band bottom. It takes more than one electron at once, but there the charge +1 lies 0.10 eV higher, so near that a negative U isn't shown. No negative state was found to be stable in the gap.", "Counting from the valence-band top, the study from r²SCAN+rVV10's energies, in the same gap, has no level in the gap.", "At a charge of 0, its 3 nearest Bi (at first 2.55 to 2.94 Å away) move by up to 0.1 Å outwards and 0.4 Å inwards. At a charge of +2, its 3 nearest Bi (at first 2.55 to 2.94 Å away) move by 0.1 to 0.6 Å outwards.", "That near the valence-band top, and at so high a charge, (+2/0) may not lie in the gap at all, given the error of the correction for the cell's size."]}, "run_times": {"this_property": ["Our DFT code, r²SCAN single point, 2 runs (10 atoms): 8 s (36 k-points) and 12 s (180 k-points) on 4 vCPUs (Intel Xeon).", "Our DFT code, r²SCAN single point with band energies, 3 runs (10 atoms): from 14 s (100 k-points, bands at 4 k-points) to 22 s (108 k-points, bands at 39 k-points) on 4 vCPUs, summing to 58 s.", "Our DFT code, HSE06 single point with band energies (10 atoms, 100 k-points, bands at 5 k-points): 4.3 min on 16 vCPUs (AMD EPYC).", "Our DFT code, r²SCAN DFPT permittivity and Born charges with their ground state (10 atoms, 40 k-points): 2.0 min on 16 vCPUs (AMD EPYC).", "Our DFT code, r²SCAN DFPT Γ-point phonons with their ground state (10 atoms, 40 k-points): 7.0 min on 16 vCPUs (AMD EPYC).", "pydefect, finite-size charge corrections, 15 runs: 2 to 3 s each on 4 vCPUs, summing to 35 s.", "Our DFT code, HSE06 single point of the perfect supercell for the step to the valence-band top (50 atoms, 1 k-point): 24 s on 16 vCPUs (Intel Xeon).", "Our DFT code, HSE06 single point with band edges for the step to the valence-band top (10 atoms, 105 k-points): 42 s on 16 vCPUs (Intel Xeon).", "Its runs, timed or not, include those on the perfect crystal, and the semilocal search for the defect's structures."]}}